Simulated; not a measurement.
{"formula": "K3Tm(PO4)2", "space_group": "P2_1/m", "property": "elastic stiffness", "method": {"name": "r²SCAN, from the stresses under strains of about 1% with the atoms relaxed, at 0 K", "program": "our DFT code", "known_error": "In our tests of r²SCAN on semiconductors and insulators without moments, the bulk modulus was typically 6% from the measured one (167 crystals), and the shear modulus 4%, mostly too high (57)."}, "notes": ["The constants are the independent ones, in Voigt's notation, with x along a and y in the plane of a and b.", "The first three moduli are a polycrystal's, as Hill's means of Reuss's and Voigt's bounds, and they give the sound speeds and the Debye temperature. The hydrostatic bulk modulus is a single crystal's, in the limit of zero pressure. The minimum conductivity is Cahill's estimate of what vibrations alone would carry in the same solid fully disordered, at high temperature, and isn't the crystal's.", "An elastically stable crystal can still have unstable vibrations.", "With 4f held in the core, any softening from those electrons' order or their response to a strain is left out. In our tests on 19 such crystals of trivalent lanthanides, eight of them elements, the bulk modulus was typically 4% from the measured one.", "The remaining notes are on the crystal's structure and ground state.", "Tm is calculated as trivalent, with its 4f electrons held in the core, so their moment and levels are left out. Its PAW file is pslibrary's, regenerated with an added f projector that was set by agreement with VASP.", "Tm's empty 4f level may really lie below the conduction band, and narrow the gap.", "The gap in r²SCAN is usually too narrow, unless a real 4f level lies inside it."], "structure": {"cell": {"a": 7.355, "b": 5.594, "c": 9.275, "beta": 90.83}, "sites": [["K", "2e", 0.0033, 0.25, 0.1913], ["K", "2e", 0.2964, 0.25, 0.9199], ["K", "2e", 0.865, 0.25, 0.5869], ["Tm", "2e", 0.5073, 0.25, 0.2877], ["P", "2e", 0.3177, 0.25, 0.5725], ["P", "2e", 0.726, 0.25, 0.9083], ["O", "2e", 0.2152, 0.25, 0.4257], ["O", "2e", 0.52, 0.25, 0.535], ["O", "2e", 0.6674, 0.25, 0.0677], ["O", "2e", 0.9327, 0.25, 0.8964], ["O", "4f", 0.2685, 0.0252, 0.6613], ["O", "4f", 0.3522, 0.525, 0.168]], "relaxed_in": "r²SCAN", "starting_structure": "a calculated one from the Materials Project"}, "values": {"bulk_modulus_GPa": 62.5, "shear_modulus_GPa": 37.8, "young_modulus_GPa": 94.3, "poisson_ratio": 0.25, "elastically_stable": true, "elastic_constants_GPa": {"C11": 94.0, "C12": 20.6, "C13": 32.7, "C22": 135, "C23": 45.5, "C33": 160, "C44": 39.1, "C55": 34.6, "C66": 25.4, "C15": 2.3, "C25": 4.3, "C35": 6.2, "C46": 1.4}, "density_g_per_cm3": 4.14, "hydrostatic_bulk_modulus_GPa": 59.8, "bulk_modulus_bounds_GPa": [59.8, 65.2], "shear_modulus_bounds_GPa": [36.4, 39.2], "universal_anisotropy_index": 0.47, "bulk_over_shear_modulus": 1.65, "young_moduli_along_x_y_z_GPa": [86.2, 121, 137], "linear_compressibilities_along_x_y_z_per_TPa": [8.47, 5.1, 3.14], "longitudinal_sound_speed_km_per_s": 5.22, "transverse_sound_speed_km_per_s": 3.02, "mean_sound_speed_km_per_s": 3.35, "debye_temperature_K": 418, "minimum_lattice_thermal_conductivity_W_per_m_K": 1.1}, "ground_state": {"method": "r²SCAN", "program": "our DFT code", "energy_above_hull_meV_per_atom": 0, "magnetic_order_without_4f_moments": "none"}, "run_times": {"this_property": ["Our DFT code, r²SCAN relaxation in a fixed cell for the elastic constants, 9 runs (28 atoms, 48 k-points): from 16 s (5 steps) to 44 s (6 steps) on 16 vCPUs (AMD EPYC), summing to 3.8 min."]}}